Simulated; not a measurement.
{"formula": "Sr2SmCu2NbO8", "space_group": "I4/mcm", "property": "magnetic ground state among collinear orders", "method": {"name": "r²SCAN", "program": "our DFT code", "known_error": "On insulators without a U in our tests, it told rightly whether a magnet has a net moment or is an antiferromagnet in 124 of 135, missed measured ordered moments by 0.4 μB on average, and gave an order to 9 of 22 that really have none. Its competing phases and elements may have used one too. Put on one zero, their energies agreed within 0.13 meV per atom in nine of ten, but about one magnetic run in fifty ended in another state."}, "notes": ["The moments are spins alone, and a site's is that within a sphere whose radius is about 0.4 of its atom's shortest bond.", "Sm is calculated as trivalent, with its 4f electrons held in the core, so their moment and levels are left out. Its PAW file is pslibrary's, regenerated with an added f projector that was set by agreement with VASP.", "Sm's empty 4f level may really lie below the conduction band, and narrow the gap."], "caution": "Some of these results are doubtful; see the notes after them.", "structure": {"cell": {"a": 5.469, "c": 23.32}, "sites": [["Sr", "8g", 0, 0.5, 0.0996], ["Sm", "4b", 0, 0.5, 0.25], ["Cu", "8f", 0, 0, 0.1795], ["Nb", "4c", 0, 0, 0], ["O", "8f", 0, 0, 0.0836], ["O", "8h", 0.1838, 0.6838, 0], ["O", "16l", 0.2476, 0.7476, 0.3146]], "relaxed_in": "r²SCAN", "starting_structure": "a calculated one from the Materials Project"}, "values": {"magnetic_order_without_4f_moments": "antiferromagnetic", "kind_of_order_is_decided_in_this_method": true, "net_moment_without_4f_moments_μB_per_formula_unit": 0.0, "site_moments_without_4f_moments_μB": {"Cu": [0.51, -0.51]}, "list_of_orders": [{"order": "the ground state's order (spins opposed in all of the Cu–Cu pairs at 3.28 Å and all at 3.86 Å)", "energy_meV_per_magnetic_atom": -74}, {"order": "spins opposed in none of the Cu–Cu pairs at 3.28 Å and all at 3.86 Å", "energy_meV_per_magnetic_atom": -65}, {"order": "parallel spins (0.1 μB on Cu)", "energy_meV_per_magnetic_atom": 0}, {"order": "no moments", "energy_meV_per_magnetic_atom": 0.9}]}, "ground_state": {"method": "r²SCAN", "program": "our DFT code", "energy_above_hull_meV_per_atom": 0}, "notes_on_the_results": {"notes": ["By their coarse meshes of k-points, the list's energies can be several meV off.", "Spins are opposed in all of the Cu–Cu pairs at 3.29 Å and in all at 3.87 Å. The pairs that O bridges at over 140° are Cu–O–Cu at 3.87 Å (172°), all opposed.", "This is the lowest state found from nine collinear starts. The list's distances and energies, per Cu, are from rougher runs with fewer k-points, on the structure relaxed from parallel spins. With the two compared states relaxed and with the full k-points, this state lies 76 meV per Cu below parallel spins. In the list, the states at 0 and +0.9 are metals.", "Without a U, the gap in r²SCAN of a compound with moments on an open d shell can be several times too narrow."]}}